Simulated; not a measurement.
{"formula": "C18H16B2F8N4", "space_group": "P-1", "property": "refractive index and optical absorption", "method": {"name": "r²SCAN+rVV10 by independent particles, moved to HSE06's gap, without excitons, local fields, phonons or spin–orbit coupling", "program": "dft", "known_error": "In our tests on three crystals of molecules or rare-gas atoms the refractive index was 6 to 9% too high, partly because their relaxed cells are denser than the measured ones."}, "notes": ["Local fields, which are strong in a molecule or a molecular ion, would lower the index most along its bonds, and can halve the birefringence.", "The onsets rest on HSE06's gap, which is too narrow in such crystals, and leave out excitons, which lower a real edge and so take back much of that error, or reverse it. In our two tests, that gap lay 0.3 and 0.4 eV above the measured edge of absorption.", "Coordinates of k are in the reciprocal axes of the conventional cell.", "The remaining notes are on the crystal's structure and ground state.", "In a crystal of molecules, the gap in r²SCAN+rVV10 was typically 35 to 45% narrower than by G₀W₀ in our tests."], "caution": "The crystal's structure or ground state is in some doubt; see the notes after the results.", "structure": {"cell": {"a": 7.659, "b": 7.546, "c": 8.78, "alpha": 63.16, "beta": 83.04, "gamma": 84.67}, "sites": [["C", "2i", -0.0009, 0.2284, 0.0133], ["C", "2i", 0.0719, 0.5412, 0.684], ["C", "2i", 0.0958, 0.4698, 0.2303], ["C", "2i", 0.1344, 0.6257, 0.0624], ["C", "2i", 0.163, 0.2392, 0.9273], ["C", "2i", 0.1995, 0.3976, 0.7634], ["C", "2i", 0.2024, 0.1791, 0.4799], ["C", "2i", 0.3843, 0.3417, 0.2151], ["C", "2i", 0.4136, 0.4963, 0.0478], ["H", "2i", 0.0319, 0.8906, 0.8603], ["H", "2i", 0.1027, 0.6614, 0.5585], ["H", "2i", 0.1175, 0.0689, 0.484], ["H", "2i", 0.141, 0.249, 0.5585], ["H", "2i", 0.2656, 0.1272, 0.985], ["H", "2i", 0.3303, 0.4079, 0.6979], ["H", "2i", 0.3292, 0.1104, 0.5224], ["H", "2i", 0.4858, 0.2317, 0.2767], ["B", "2i", 0.3585, 0.8201, 0.3315], ["N", "2i", 0.2297, 0.3325, 0.3022], ["N", "2i", 0.2928, 0.6363, 0.9744], ["F", "2i", 0.1835, 0.896, 0.3024], ["F", "2i", 0.396, 0.8091, 0.4887], ["F", "2i", 0.3731, 0.6292, 0.3416], ["F", "2i", 0.4745, 0.9453, 0.2]], "relaxed_in": "r²SCAN+rVV10", "starting_structure": "a measured one from the Crystallography Open Database"}, "values": {"refractive_index_at_long_wavelengths": 1.82, "electronic_permittivity": 3.4, "refractive_index_at_589_nm": 1.96, "refractive_index_at_589_nm_by_polarisation": {"at 29° from b": 1.5, "at 50° from c": 1.88, "at 24° from a": 2.51}, "birefringence_at_long_wavelengths": 0.711, "birefringence_at_589_nm": 1.013, "abbe_number": 5.1, "onset_of_direct_absorption_at_1_per_μm_eV": 2.86, "onset_above_band_gap_eV": 0.04, "onset_of_direct_absorption_at_10_per_μm_eV": 2.92, "direct_absorption_at_589_nm_per_μm": 0, "efficiency_of_an_ideal_solar_cell_0.5_μm_thick_by_direct_absorption_percent": 6.1}, "ground_state": {"method": "r²SCAN+rVV10", "program": "dft", "energy_above_hull_meV_per_atom": 208, "magnetic_order": "none"}, "notes_on_the_results": {"notes": ["Every transition is moved up by 0.61 eV, which makes the least direct gap 2.86 eV, as in HSE06. The band gap in HSE06 is 2.83 eV, and without phonons nothing is absorbed between the two.", "The transition across r²SCAN+rVV10's least direct gap, at the zone-boundary point k = (0.5, 0, 0), is allowed: its Kane energy 2|p|²/m is 1.53 eV, as a mean over polarisations.", "Some polarisation reaches 1 per μm at 2.86 eV, and at 3.17 eV all of them do, a spread of 0.30 eV. The first polarisation lies at 24° from a and the last at 42° from c, 85° apart.", "Up to 10 eV, the mean ε₂, smoothed by 0.1 eV, has 6 peaks, of which the lowest in energy and the most prominent are 4.8 at 3.0 eV, 3.5 at 3.8 eV, 3.1 at 4.5 eV and 2.1 at 5.9 eV.", "The mean indices, the absorption, its onsets and the efficiency are from n and k averaged over the three principal polarisations, whose permittivities are the eigenvalues of the complex tensor. The electronic permittivity is the mean of those eigenvalues in the static limit, and so needn't be the mean index squared.", "Sunlight (AM1.5G) offers 2.9 mA/cm² above the band gap of 2.83 eV, of which a film 500 nm thick on a mirror, with no reflection at its front, absorbs 2.6. With only the radiative loss of a perfect absorber with that gap, a film's efficiency would be 6.1%.", "The remaining notes are on the crystal's structure and ground state.", "The crystal's relaxation moved far from the starting structure.", "Its volume ends 7% smaller than in the measured structure from which it began. The calculation leaves out thermal and zero-point expansion."]}, "run_times": {"this_property": ["HSE06 single point with band energies (48 atoms, 3×3×3 k-mesh, bands at 7 k-points): 19 s on 32 vCPUs (AMD EPYC).", "r²SCAN+rVV10 single point with independent-particle optics (48 atoms, 48 k-points, 197 bands, k·p interpolation between the k-points): 40 s on 16 vCPUs (AMD EPYC).", "r²SCAN+rVV10 single point with independent-particle optics (48 atoms, 48 k-points, 1 k-point for the optics, 62 empty bands): 22 s on 16 vCPUs (AMD EPYC).", "Together these used 27 vCPU-minutes."]}}